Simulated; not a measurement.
{"formula": "BaNi9As5", "space_group": "P6_3/mmc", "property": "optical response and colour of a metal", "method": {"name": "r²SCAN", "program": "dft", "known_error": "In our tests on 21 metals, its reflectance near 633 nm missed the measured one by 4 percentage points in the median, but by 19 to 28 in copper, TiN and AuAl₂, and in an earlier test by 38 in VN."}, "notes": ["The spectrum is that of independent particles, without local fields or spin–orbit coupling. The free electrons' damping isn't calculated, but taken as 0.1 eV. The transitions between bands are smeared by 0.1 eV, and their lifetimes, which would smooth peaks and dips, are left out.", "A reflectance is a flat surface's at normal incidence, and the colour is that of its mirror reflection in daylight. They and ε are means over polarisations. The film is free-standing and has that mean ε, and the sunlight is AM1.5G. The sphere is far smaller than the wavelength, and a value for a range is a mean over photon energy.", "The lowest plasmon is taken as the first energy at which ε₁ rises through zero with an ε₂ under 2, or under 5 if that zero is sharp. The strongest peak of energy loss can lie far higher. Over 8 eV ε₁ often grazes zero, so the plasmon can be many eV wide, and another zero could have counted. Its energy hasn't been tested against measurement."], "values": {"unscreened_plasma_energy_of_free_electrons_eV": 2.23, "least_unscreened_plasma_energy_over_polarisations_eV": 1.53, "polarisation_of_plasmon_and_onset": "across c", "lowest_plasmon_eV": 15.83, "interband_onset_eV": null, "reflectance_percent": {"450 nm": 43, "550 nm": 50, "633 nm": 55, "650 nm": 56}, "permittivity_at_633_nm": {"ε1": -2.4, "ε2": 19}, "interband_ε2": {"0.5 eV": 46, "0.75 eV": 32, "1 eV": 23, "1.25 eV": 24, "1.5 eV": 24, "2 eV": 17, "3 eV": 9.9, "5 eV": 6.9}, "plasmonic_quality_−ε1/ε2_at_633_nm": 0.13, "colour_CIELAB": {"L*": 76, "a*": 1, "b*": 7, "C*": 7}, "sunlight_absorbed_by_an_opaque_piece_percent": 47, "daylight_through_a_10_nm_film_percent": 30, "width_of_hyperbolic_range_eV": 0.0, "absorption_of_a_small_sphere_in_water_um2_per_um3": {"400 to 700 nm": 19, "700 to 1350 nm": 5.5}, "mean_interband_ε2_from_800_to_2500_nm": 28}, "structure": {"cell": {"a": 6.7, "c": 11.204}, "sites": [["Ba", "2a", 0, 0, 0], ["Ni", "6h", 0.2089, 0.4178, 0.25], ["Ni", "12k", 0.4645, 0.929, 0.6069], ["As", "4f", "1/3", "2/3", 0.0603], ["As", "6h", 0.8272, 0.6544, 0.25]], "relaxed_in": "r²SCAN", "starting_structure": "a calculated one from the Materials Project"}, "ground_state": {"method": "r²SCAN", "program": "dft", "energy_above_hull_meV_per_atom": 0, "magnetic_order": "none"}, "notes_on_the_results": {"notes": ["The free electrons' plasma energy is 2.23 eV (2.5 across c and 1.5 along c). The plasmon is given for light polarised across c, where the crystal conducts best. That polarisation's ε₁ first rises through zero at 0.97 eV, but with an ε₂ of 23 that is too damped to count as a plasmon. The lowest zero that is sharp, or has little loss, is the plasmon at 15.83 eV.", "Up to 8 eV, the mean ε₂ of the transitions between bands has a local peak of 7.6 at 7.6 eV. For light polarised across c, the ε₂ of the transitions between bands is already over 1 at 0.3 eV, the lowest energy that is looked at, so no onset is given. A clear window, in which it stays under 1 just above the plasmon, is looked for only where the plasmon lies under 5 eV.", "At 633 nm, depending on the polarisation, it reflects 54% across c and 57% along c, a contrast of 3 points.", "The absorption of a small sphere of it in water has no strong, clear peak between 0.5 and 5 eV, but rises to 58 μm² per μm³ by 5 eV. The sphere's plasmon needs ε₁ near −3.5 and a small ε₂.", "From 4.62 eV to 5.03 eV, ε₁ is negative for one polarisation and positive for another, and that is the widest of several such stretches. But to count as hyperbolic it has to be larger in size than ε₂ in both, and no such range is 0.05 eV wide. Within that stretch it comes nearest at 4.85 eV, where ε is 1.0 + 7.1i across c and −0.82 + 5.8i along c."]}, "run_times": {"this_property": ["r²SCAN single point with independent-particle optics (30 atoms, 196 k-points, 233 empty bands, k·p interpolation between the k-points): 80 min on 16 vCPUs (AMD EPYC)."]}}